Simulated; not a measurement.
{"subject": "A step of wet etching: the Si–O bond of Si(CH₃)(OH)₂–OSiH₃, attacked in water by water, with 1 further water molecule", "context": "The cluster is a free molecule that stands for one site of a low-k organosilicate, with no lattice to hold it. The etchant is met in rinses and every aqueous bath. Clusters and etchants are crossed systematically, so this needn't be a workable etch, and one step's rate isn't a film's etch rate.", "cluster_smiles": "C[Si:1](O)(O)[O:2][SiH3]", "etchant_smiles": "[OH2:3]", "numbered_atoms": "1 is the centre, 2 leaves it, and 3 or an atom like it attacks. Protons on N, O, S and halogens are free to move, so the names are of the starting forms.", "total_charge": 0, "method": {"search": "A learned potential (OrbMol-v2), with a correction for the solvent that we fitted to DFT, searched at random for the complexes, intermediates and saddles, with protons passing directly or by way of the other molecules. It kept only paths on which the named etchant breaks the named bond, though a water may bind the centre too, and which leave the cluster's other bonds whole. So an attack by another of the molecules, on another bond or on a capping group may be faster. Most of that search ran on a quicker network that we taught to copy the potential, which then refined the lowest. All structures are closed shells, so no path by way of radicals, or of the solid's own electrons and holes, was searched.", "structures_and_vibrations": "B3LYP-D4 in PySCF, in a C-PCM continuum of water with SMD's radii (but at least 2 Å for metals), then converged the lowest candidates, followed each saddle downhill to both its ends by relaxations in short steps, and gave the vibrations, by differences of its forces. Its basis is def2-SVP on H to F, and def2-TZVP on heavier atoms without the main groups' f functions, with diffuse functions on N, chalcogens and halogens. Every structure, vibration and energy here is from DFT or beyond. ", "energies": "Final energies are single points by PySCF, in the def2-TZVPD basis with density fitting, in SMD's continuum of water at 25 °C, with SMD18's radii for Br and I and at least 2 Å for each metal. Elements past Kr have def2's scalar-relativistic core potentials, and there is no other relativity, no spin–orbit coupling and no counterpoise correction. The second continuum is C-PCM, with 1.2 times the van der Waals radii (1.32 Å for H, and at least 2.4 Å for metals) and no surface tensions. The values in a vacuum are on the same structures. There most ions with two or more negative charges don't bind their last electrons, which only the basis holds in. CCSD(T) is a composite estimate of its basis limit in a vacuum, with ωB97M-V's solvation energy added: Hartree–Fock in quadruple zeta, MP2's correlation extrapolated from triple and quadruple zeta (both by PySCF), and Psi4's DLPNO-CCSD(T) less its local MP2 in triple zeta, with its normal cut-offs, but for a tight one on pairs and looser ones on triples. The bases are jun-cc-pV(n+d)Z for H, B to F and Al to Cl, cc-pwCVnZ for the d block, and aug-cc-pwCVnZ less its highest diffuse shell for the heavier p block, with core potentials from Cu on. The d block's outer cores and the heavier p block's d shells are correlated, and other cores are frozen. On 14 small reactions of ours, the local approximation was 0.014 eV (0.6% of their mean size) from canonical CCSD(T) on average, and at most 0.04 eV (3%), and bound every complex a little too weakly.", "charges_and_bond_orders": "Charges, Wiberg's bond orders (both in intrinsic atomic orbitals) and frontier levels are ωB97M-V's in SMD. Atoms are numbered by their lines in that point's own structure, and angles are in degrees.", "free_energies": "A free energy adds to each method's energy the zero-point and thermal terms of a rigid rotor and harmonic oscillator, with Grimme's free-rotor entropy for soft modes, at 1 mol/L. Each state is the lowest arrangement that was found for it, with no symmetry number or entropy of conformers, so values are for one bond. Changes of conformer and of hydrogen bonds, the moves of protons away from an intermediate's centre or within the reactants' and products' complexes, and a metal's uptake of water are all taken to be fast.", "barriers_and_rates": "The barrier is the largest rise in free energy along the path, from the separate reactants, their complex, or any intermediate that is reached before that rise's top. B3LYP-D4, with estimated thermal terms, judges which minima off the path are so reached. But where such a minimum seemed deep enough to raise the barrier, and its way in lay within about 30 kJ/mol of that top, ωB97M-V at 25 °C settles it for all methods. Every method's barrier is along the path that is lowest by ωB97M-V, which needn't be its own lowest. Rates are Eyring's, with no tunnelling or recrossing. The continuum is that of pure water at 25 °C at every temperature, which is a rough stand-in for a hot or concentrated bath, and its own entropy is counted in the energy. Bringing molecules together costs a gas's entropy here, so a barrier from the separate reactants probably grows too fast with temperature, by roughly 15 kJ/mol in 100 K, and these rates give no reliable activation energy."}, "known_errors": "These calculations missed their check against measurements, in every method. On 31 measured rates of molecules in water, ωB97M-V's barriers are 13 kJ/mol (17%) off on average, which is over a hundredfold in rate. It orders 49 of 53 clearly different pairs of molecules' rates rightly, but its differences are about as far off as the measured ones are large. Against 19 etch rates of Si, Ge and their compounds, each taken as one site's barrier, it's 27 kJ/mol (30%) off, and orders only 16 of 21 clear pairs rightly, so it doesn't predict selectivities. Its 22 activation energies are 30 kJ/mol (51%) too low on average. No molecule tested an oxidation, fluoride's attack on Si, or any bond of Si or Ge but Si–O, and nothing tested HfO₂, ZrO₂, a low-k film or any III–V compound but AlN. For Si–O bonds, ωB97M-V's barriers are 13 kJ/mol (19%) too high on average for four methylsiloxanes with H₃O⁺ and OH⁻, but 30 (30%) too low against six etch rates of silica. In our own tests, three new searches in place of the one, with an earlier and less thorough way of following them up, moved 102 barriers by 4 kJ/mol (6%) on average, 13 of them by over 10, and by at most 26. Converging and vibrating the structures again in a triple-zeta basis on every atom moved 21 smaller cases' barriers by 1.2 kJ/mol (1.4%) on average, and by at most 4. The forces leave out the grid's response. Adding it, on a finer grid, moved 34 structures' free energies by 0.3 kJ/mol on average (0.4% of a typical barrier), and by at most 3.", "separate_reactants": {"about": "The zero of every level is the cluster alone at 1 mol/L, and the etchant together with its waters at 27.7 mol/L, which is pure water's 55.3 shared among such clusters, each in the continuum.", "cluster": {"centre": "Si2", "centre's_charge": 1.86, "centre's_neighbours": [{"atoms": "Si2–O5", "group": "O(Si), which leaves", "length_ang": 1.635, "bond_order": 0.72, "charge": -1.02, "hydrogen_bonds_accepted": 0}, {"atoms": "Si2–C1", "group": "CH₃", "length_ang": 1.839, "bond_order": 0.8, "charge": -0.94, "angle_from_the_leaving_atom": 112}, {"atoms": "Si2–O3", "group": "OH", "length_ang": 1.648, "bond_order": 0.75, "charge": -0.91, "hydrogen_bonds_accepted": 0, "angle_from_the_leaving_atom": 110}, {"atoms": "Si2–O4", "group": "OH", "length_ang": 1.653, "bond_order": 0.74, "charge": -0.92, "hydrogen_bonds_accepted": 0, "angle_from_the_leaving_atom": 104}], "highest_filled_eV": -10.98, "lowest_empty_eV": 0.73}, "etchant_with_its_waters": {"molecules": "2 H₂O", "highest_filled_eV": -11.431}}, "mechanism": "direct: no adduct of the new group was found to lie on the path", "lowest_path_found": [{"point": "the reactants' complex", "molecules": "Si₂CH₈O₃ + 2 H₂O", "free_energy_at_25_C_kJ_per_mol": {"ωB97M-V": 12.8, "PBE0-D3(BJ)": 9.1, "r²SCAN-D4": 8.5, "LC-ωPBE-D3(BJ)": 14.3, "CCSD(T)": 15.3, "ωB97M-V in C-PCM": 13.9}, "energy_without_thermal_terms_by_ωB97M-V_kJ_per_mol": -36.1, "centre": "Si2", "centre's_charge": 1.83, "centre's_neighbours": [{"atoms": "Si2–O5", "group": "O(Si), which leaves", "length_ang": 1.649, "bond_order": 0.7, "charge": -1.02, "hydrogen_bonds_accepted": 0}, {"atoms": "Si2–C1", "group": "CH₃", "length_ang": 1.839, "bond_order": 0.82, "charge": -0.93, "angle_from_the_leaving_atom": 110}, {"atoms": "Si2–O3", "group": "OH", "length_ang": 1.646, "bond_order": 0.77, "charge": -0.94, "hydrogen_bonds_accepted": 0, "angle_from_the_leaving_atom": 109}, {"atoms": "Si2–O4", "group": "OH", "length_ang": 1.647, "bond_order": 0.76, "charge": -0.94, "hydrogen_bonds_accepted": 0, "angle_from_the_leaving_atom": 108}]}, {"point": "saddle 1", "what": "Between the two ends of its descents, Si2–O7 forms, Si2–O5 breaks, H18 moves from O7 to O8 and H20 moves from O8 to O5.", "unstable_mode_per_cm": "438i", "that_mode_mostly_changes": ["O7–H18", "O8–H18"], "free_energy_at_25_C_kJ_per_mol": {"ωB97M-V": 128.6, "PBE0-D3(BJ)": 124.2, "r²SCAN-D4": 115.4, "LC-ωPBE-D3(BJ)": 128.3, "CCSD(T)": 137.3, "ωB97M-V in C-PCM": 131.1}, "energy_without_thermal_terms_by_ωB97M-V_kJ_per_mol": 78.3, "centre": "Si2", "centre's_charge": 1.78, "centre's_neighbours": [{"atoms": "Si2–O5", "group": "O(Si), which leaves", "length_ang": 1.858, "bond_order": 0.45, "charge": -1.0, "hydrogen_bonds_accepted": 1}, {"atoms": "Si2–C1", "group": "CH₃", "length_ang": 1.878, "bond_order": 0.76, "charge": -0.93, "angle_from_the_leaving_atom": 91}, {"atoms": "Si2–O3", "group": "OH", "length_ang": 1.765, "bond_order": 0.59, "charge": -0.97, "hydrogen_bonds_accepted": 0, "angle_from_the_leaving_atom": 171}, {"atoms": "Si2–O4", "group": "OH", "length_ang": 1.688, "bond_order": 0.7, "charge": -0.9, "hydrogen_bonds_accepted": 0, "angle_from_the_leaving_atom": 86}, {"atoms": "Si2–O7", "group": "OH", "length_ang": 1.746, "bond_order": 0.58, "charge": -0.8, "hydrogen_bonds_accepted": 1, "angle_from_the_leaving_atom": 85}], "other_changing_bonds": [{"atoms": "O5–H20", "length_ang": 1.546, "bond_order": 0.18}, {"atoms": "O7–H18", "length_ang": 1.304, "bond_order": 0.33}, {"atoms": "O8–H18", "length_ang": 1.129, "bond_order": 0.5}, {"atoms": "O8–H20", "length_ang": 1.033, "bond_order": 0.65}]}, {"point": "the products' complex", "molecules": "SiCH₆O₃ + SiH₄O + H₂O", "free_energy_at_25_C_kJ_per_mol": {"ωB97M-V": 30.3, "PBE0-D3(BJ)": 24.6, "r²SCAN-D4": 23.3, "LC-ωPBE-D3(BJ)": 31.9, "CCSD(T)": 33.8, "ωB97M-V in C-PCM": 30.3}, "energy_without_thermal_terms_by_ωB97M-V_kJ_per_mol": -16.3, "centre": "Si2", "centre's_charge": 1.84, "centre's_neighbours": [{"atoms": "Si2–O5", "group": "OH(Si), which leaves", "length_ang": 3.691, "bond_order": 0, "charge": -0.91, "hydrogen_bonds_accepted": 1}, {"atoms": "Si2–C1", "group": "CH₃", "length_ang": 1.839, "bond_order": 0.81, "charge": -0.94}, {"atoms": "Si2–O3", "group": "OH", "length_ang": 1.636, "bond_order": 0.78, "charge": -0.93, "hydrogen_bonds_accepted": 0}, {"atoms": "Si2–O4", "group": "OH", "length_ang": 1.652, "bond_order": 0.75, "charge": -0.91, "hydrogen_bonds_accepted": 0}, {"atoms": "Si2–O7", "group": "OH", "length_ang": 1.668, "bond_order": 0.7, "charge": -0.89, "hydrogen_bonds_accepted": 1}]}], "barrier": {"at_25_C_kJ_per_mol": {"ωB97M-V": 128.6, "PBE0-D3(BJ)": 124.2, "r²SCAN-D4": 115.4, "LC-ωPBE-D3(BJ)": 128.3, "CCSD(T)": 137.3, "ωB97M-V in C-PCM": 131.1}, "range_over_the_methods_kJ_per_mol": 21.9, "that_range_as_percent_of_ωB97M-V's_barrier": 17, "by_ωB97M-V_it_runs": "from the separate reactants to saddle 1", "its_parts_by_ωB97M-V_kJ_per_mol": {"energy_in_a_vacuum": 73.7, "the_continuum": 4.6, "zero_point_energy": 6.3, "thermal_enthalpy": -7.4, "minus_T_times_entropy": 51.3}, "the_same_rise_by_the_structures'_B3LYP-D4_kJ_per_mol": 136.4}, "rates": [{"celsius": 25, "barrier_by_ωB97M-V_kJ_per_mol": 128.6, "log10_of_the_rate_per_second_in_pure_water": {"ωB97M-V": -9.7, "PBE0-D3(BJ)": -9.0, "r²SCAN-D4": -7.4, "LC-ωPBE-D3(BJ)": -9.7, "CCSD(T)": -11.3, "ωB97M-V in C-PCM": -10.2}}, {"celsius": 80, "barrier_by_ωB97M-V_kJ_per_mol": 137.8, "log10_of_the_rate_per_second_in_pure_water": {"ωB97M-V": -7.5, "PBE0-D3(BJ)": -6.9, "r²SCAN-D4": -5.6, "LC-ωPBE-D3(BJ)": -7.5, "CCSD(T)": -8.8, "ωB97M-V in C-PCM": -7.9}}, {"celsius": 160, "barrier_by_ωB97M-V_kJ_per_mol": 151.2, "log10_of_the_rate_per_second_in_pure_water": {"ωB97M-V": -5.3, "PBE0-D3(BJ)": -4.8, "r²SCAN-D4": -3.7, "LC-ωPBE-D3(BJ)": -5.3, "CCSD(T)": -6.3, "ωB97M-V in C-PCM": -5.6}}], "another_path": {"mechanism": "associative: the centre takes a new group, and the bond breaks afterwards", "points": ["the reactants' complex", {"point": "saddle 2", "what": "Between the two ends of its descents, Si2–O8 forms.", "unstable_mode_per_cm": "77i", "that_mode_mostly_changes": ["Si2–O8"], "free_energy_at_25_C_kJ_per_mol": {"ωB97M-V": 113.2, "PBE0-D3(BJ)": 115.3, "r²SCAN-D4": 109.3, "LC-ωPBE-D3(BJ)": 116.5, "CCSD(T)": 119.2, "ωB97M-V in C-PCM": 116.4}, "energy_without_thermal_terms_by_ωB97M-V_kJ_per_mol": 59.3, "centre": "Si2", "centre's_charge": 1.8, "centre's_neighbours": [{"atoms": "Si2–O5", "group": "O(Si), which leaves", "length_ang": 1.727, "bond_order": 0.59, "charge": -1.04, "hydrogen_bonds_accepted": 0}, {"atoms": "Si2–C1", "group": "CH₃", "length_ang": 1.868, "bond_order": 0.76, "charge": -0.94, "angle_from_the_leaving_atom": 98}, {"atoms": "Si2–O3", "group": "OH", "length_ang": 1.698, "bond_order": 0.69, "charge": -0.91, "hydrogen_bonds_accepted": 0, "angle_from_the_leaving_atom": 90}, {"atoms": "Si2–O4", "group": "OH", "length_ang": 1.743, "bond_order": 0.62, "charge": -0.95, "hydrogen_bonds_accepted": 0, "angle_from_the_leaving_atom": 159}, {"atoms": "Si2–O8", "group": "OH₂", "length_ang": 1.906, "bond_order": 0.41, "charge": -0.69, "hydrogen_bonds_accepted": 0, "angle_from_the_leaving_atom": 82}]}, {"point": "intermediate 1", "what": "an adduct", "molecules": "Si₂CH₁₀O₄ + H₂O", "free_energy_at_25_C_kJ_per_mol": {"ωB97M-V": 106.3, "PBE0-D3(BJ)": 107.9, "r²SCAN-D4": 102.1, "LC-ωPBE-D3(BJ)": 108.9, "CCSD(T)": 112.1, "ωB97M-V in C-PCM": 110.1}, "energy_without_thermal_terms_by_ωB97M-V_kJ_per_mol": 57.7, "centre": "Si2", "centre's_charge": 1.8, "centre's_neighbours": [{"atoms": "Si2–O5", "group": "O(Si), which leaves", "length_ang": 1.745, "bond_order": 0.56, "charge": -1.05, "hydrogen_bonds_accepted": 0}, {"atoms": "Si2–C1", "group": "CH₃", "length_ang": 1.876, "bond_order": 0.77, "charge": -0.93, "angle_from_the_leaving_atom": 93}, {"atoms": "Si2–O3", "group": "OH₂", "length_ang": 1.835, "bond_order": 0.46, "charge": -0.68, "hydrogen_bonds_accepted": 0, "angle_from_the_leaving_atom": 84}, {"atoms": "Si2–O4", "group": "OH", "length_ang": 1.688, "bond_order": 0.71, "charge": -0.91, "hydrogen_bonds_accepted": 0, "angle_from_the_leaving_atom": 90}, {"atoms": "Si2–O8", "group": "OH", "length_ang": 1.762, "bond_order": 0.58, "charge": -0.97, "hydrogen_bonds_accepted": 0, "angle_from_the_leaving_atom": 167}]}, {"point": "saddle 3", "what": "Between the two ends of its descents, Si2–O5 breaks, H18 moves from O7 to O8 and H19 moves from O8 to O5.", "unstable_mode_per_cm": "437i", "that_mode_mostly_changes": ["O7–H18", "O8–H18"], "free_energy_at_25_C_kJ_per_mol": {"ωB97M-V": 129.3, "PBE0-D3(BJ)": 125.0, "r²SCAN-D4": 116.1, "LC-ωPBE-D3(BJ)": 129.0, "CCSD(T)": 137.9, "ωB97M-V in C-PCM": 131.7}, "energy_without_thermal_terms_by_ωB97M-V_kJ_per_mol": 78.1, "centre": "Si2", "centre's_charge": 1.78, "centre's_neighbours": [{"atoms": "Si2–O5", "group": "O(Si), which leaves", "length_ang": 1.855, "bond_order": 0.45, "charge": -1.0, "hydrogen_bonds_accepted": 1}, {"atoms": "Si2–C1", "group": "CH₃", "length_ang": 1.878, "bond_order": 0.76, "charge": -0.93, "angle_from_the_leaving_atom": 91}, {"atoms": "Si2–O3", "group": "OH", "length_ang": 1.765, "bond_order": 0.59, "charge": -0.97, "hydrogen_bonds_accepted": 0, "angle_from_the_leaving_atom": 171}, {"atoms": "Si2–O4", "group": "OH", "length_ang": 1.688, "bond_order": 0.7, "charge": -0.9, "hydrogen_bonds_accepted": 0, "angle_from_the_leaving_atom": 86}, {"atoms": "Si2–O7", "group": "OH", "length_ang": 1.747, "bond_order": 0.58, "charge": -0.8, "hydrogen_bonds_accepted": 1, "angle_from_the_leaving_atom": 85}], "other_changing_bonds": [{"atoms": "O5–H19", "length_ang": 1.552, "bond_order": 0.17}, {"atoms": "O7–H18", "length_ang": 1.304, "bond_order": 0.33}, {"atoms": "O8–H18", "length_ang": 1.129, "bond_order": 0.5}, {"atoms": "O8–H19", "length_ang": 1.031, "bond_order": 0.65}]}, "the products' complex"], "barrier_at_25_C_kJ_per_mol": {"ωB97M-V": 129.3, "PBE0-D3(BJ)": 125.0, "r²SCAN-D4": 116.1, "LC-ωPBE-D3(BJ)": 129.0, "CCSD(T)": 137.9, "ωB97M-V in C-PCM": 131.7}}, "net_reaction": {"about": "That bond's reaction with the neutral reagent, between separate molecules in the continuum with no explicit water, each at 1 mol/L but for water, which is pure. Against eight measured equilibria, ωB97M-V's net reactions are 28 kJ/mol (109%) too favourable for the four in which HF replaces a borate's OH, and 6 (47%) off on average for the rest.", "smiles": "C[Si](O)(O)O[SiH3] + O >> C[Si](O)(O)O + O[SiH3]", "free_energy_at_25_C_kJ_per_mol": {"ωB97M-V": 4.8, "PBE0-D3(BJ)": 5.0, "r²SCAN-D4": 4.0, "LC-ωPBE-D3(BJ)": 6.6, "CCSD(T)": 6.9, "ωB97M-V in C-PCM": 5.6}, "energy_without_thermal_terms_by_ωB97M-V_kJ_per_mol": 19.6}, "starts_in_the_search": 10850, "series": ["Si–OSiH₃, with OH or CH₃ on the centre, in which what changes is the number of CH₃ groups on the centre", "Si(OH)₂R–OSiH₃, in which what changes is the group R on the centre", "Si(CH₃)(OH)₂–OSiH₃ with each etchant"], "structures_ang": {"the separate cluster": ["C -0.397 -0.706 -1.971", "Si 0.187 -0.639 -0.228", "O 1.637 -1.423 -0.179", "O -0.876 -1.294 0.856", "O 0.368 0.902 0.288", "Si 0.000 2.008 1.450", "H -0.552 -1.749 -2.290", "H -1.351 -0.166 -2.078", "H 0.341 -0.245 -2.646", "H 2.095 -1.509 0.671", "H -1.137 -2.221 0.750", "H 0.542 1.575 2.761", "H 0.614 3.298 1.059", "H -1.471 2.168 1.558"], "the reactants' complex": ["C 0.257 -1.105 -2.922", "Si 0.272 -0.524 -1.177", "O 0.503 -1.809 -0.175", "O 1.464 0.599 -0.991", "O -1.163 0.191 -0.795", "Si -2.242 0.591 0.376", "O 0.745 -0.941 2.396", "O 1.372 1.647 1.571", "H 0.058 -0.268 -3.609", "H 1.227 -1.551 -3.194", "H -0.526 -1.866 -3.069", "H 0.581 -1.596 0.790", "H 1.511 1.048 -0.116", "H -1.722 1.722 1.185", "H -2.492 -0.567 1.269", "H -3.508 0.995 -0.278", "H 0.948 0.008 2.230", "H -0.099 -0.938 2.873", "H 0.655 2.292 1.682", "H 2.157 2.071 1.955"], "saddle 1": ["C -1.249 -1.321 0.844", "Si 0.177 -0.866 -0.290", "O 0.759 -2.500 -0.613", "O -0.013 -0.608 -1.947", "O -0.201 0.942 -0.083", "Si -1.236 1.860 -0.963", "O 1.690 -0.471 0.488", "O 1.575 1.680 1.507", "H -2.201 -0.989 0.396", "H -1.326 -2.400 1.045", "H -1.152 -0.791 1.805", "H 0.699 -3.098 0.144", "H 0.103 -1.423 -2.457", "H -1.582 3.056 -0.147", "H -0.640 2.345 -2.236", "H -2.493 1.135 -1.279", "H 2.309 -1.206 0.611", "H 1.851 0.653 1.130", "H 2.194 2.333 1.137", "H 0.735 1.672 0.907"], "the products' complex": ["C 0.128 3.166 -1.016", "Si 0.260 1.428 -0.429", "O -1.052 0.577 -0.910", "O 1.672 0.813 -1.027", "O -1.051 -1.995 0.003", "Si 0.007 -3.102 -0.631", "O 0.278 1.300 1.233", "O -0.634 -1.017 2.427", "H -0.801 3.630 -0.649", "H 0.125 3.206 -2.117", "H 0.980 3.763 -0.653", "H -1.123 -0.371 -0.641", "H 1.937 -0.088 -0.786", "H 0.030 -4.341 0.186", "H 1.382 -2.540 -0.692", "H -0.469 -3.402 -2.000", "H 1.041 1.662 1.710", "H -0.329 -0.137 2.103", "H -0.937 -1.716 0.960", "H -1.444 -0.839 2.931"], "saddle 2": ["C -1.446 -1.146 1.536", "Si 0.153 -0.372 0.956", "O 1.519 -1.374 0.838", "O 0.784 0.271 2.448", "O -0.111 -0.532 -0.743", "Si 0.745 -1.065 -2.022", "O -0.445 2.507 -1.817", "O -0.203 1.458 0.560", "H -1.474 -1.304 2.625", "H -2.300 -0.504 1.263", "H -1.600 -2.117 1.038", "H 2.037 -1.405 1.656", "H 0.155 0.784 2.976", "H 2.073 -0.404 -2.136", "H 0.964 -2.536 -1.989", "H -0.027 -0.751 -3.254", "H -1.063 2.017 -2.383", "H 0.391 2.510 -2.311", "H 0.138 2.152 1.146", "H -0.291 1.811 -0.385"], "intermediate 1": ["C -1.623 -0.976 -1.482", "Si -0.740 -0.713 0.153", "O -0.791 0.993 0.827", "O 0.119 -1.922 0.958", "O 0.728 -0.159 -0.610", "Si 2.324 -0.385 -0.398", "O 0.898 2.914 0.554", "O -2.121 -0.999 1.210", "H -1.035 -1.664 -2.112", "H -2.642 -1.379 -1.383", "H -1.680 -0.021 -2.030", "H -0.091 1.723 0.691", "H -0.431 -2.423 1.577", "H 3.053 0.567 -1.278", "H 2.758 -1.760 -0.767", "H 2.763 -0.130 1.002", "H -1.442 1.223 1.510", "H 1.699 2.796 1.090", "H -2.966 -0.708 0.842", "H 1.220 3.023 -0.356"], "saddle 3": ["C -1.446 -0.071 1.373", "Si -0.147 -0.875 0.280", "O -0.628 -2.554 0.535", "O 1.410 -1.243 0.815", "O 0.529 0.789 -0.184", "Si 1.701 1.649 0.575", "O -0.542 -1.010 -1.416", "O -0.467 1.139 -2.447", "H -0.953 0.446 2.214", "H -1.993 0.701 0.808", "H -2.173 -0.781 1.793", "H -1.582 -2.680 0.627", "H 1.466 -2.133 1.192", "H 1.558 3.069 0.153", "H 1.567 1.590 2.054", "H 3.073 1.211 0.209", "H -0.992 -1.826 -1.680", "H -0.589 0.049 -2.176", "H 0.028 1.308 -1.558", "H 0.182 1.222 -3.167"]}, "run_times": ["search by a learned potential (OrbMol-v2) plus a model of solvation, 3 runs (11 to 20 atoms): 84 to 1,208 s each on 16 vCPUs (AMD EPYC, Intel Xeon).", "convergence of saddles, with the descents to their ends, by B3LYP-D4 in C-PCM water, in PySCF, 5 runs (20 atoms): 165 to 641 s each on 8 vCPUs (AMD EPYC).", "relaxation of the lowest candidates by B3LYP-D4 in C-PCM water, in PySCF, 3 runs (20 atoms): 279 to 437 s each on 8 vCPUs (AMD EPYC, Intel Xeon).", "vibrations by B3LYP-D4 in C-PCM water, in PySCF, 6 runs (20 atoms): 265 to 452 s each on 16 vCPUs (AMD EPYC, Intel Xeon).", "def2-TZVPD single points in PySCF, in four functionals in SMD water, and in ωB97M-V also in C-PCM and a vacuum, 13 runs (3 to 20 atoms): 18 to 425 s each on 4 vCPUs (AMD EPYC, Intel Xeon).", "relaxation of the lowest candidates by B3LYP-D4 in C-PCM water, in PySCF, 5 runs (3 to 14 atoms): 16 to 193 s each on 4 vCPUs (AMD EPYC).", "vibrations by B3LYP-D4 in C-PCM water, in PySCF, 5 runs (3 to 14 atoms): 7 to 393 s each on 4 vCPUs (AMD EPYC).", "search by a learned potential (OrbMol-v2) plus a model of solvation, 3 runs (3 to 6 atoms): 10 to 25 s each on 4 vCPUs (AMD EPYC)."]}